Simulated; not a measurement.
{"formula": "Ba4Ag", "space_group": "P4/nbm", "property": "relaxed structure and formation energy", "method": {"name": "r²SCAN", "program": "dft", "known_error": "On alloys and other crystals with few anions or none in our tests, it missed measured formation enthalpies by 0.05 eV per atom and volumes by 1.5% on average. Its competing phases and elements may have used any of our builds. Put on one zero, their energies agreed within 0.13 meV per atom in nine of ten, but about one magnetic run in fifty ended in another state."}, "notes": ["A learned potential took the relaxation's first steps, and DFT finished it. No distortion of lower symmetry was looked for, except any that an order of spins or orbitals brings, so the crystal may be unstable against one.", "The hull is built from a list of measured and predicted phases of these elements, in the same method. Most of those were relaxed by a learned potential and then loosely by DFT, which in a few left the potential's cell as it was.", "In our tests the cohesive energies of 22 transition metals missed by 0.4 eV per atom on average, and a compound carries its elements' errors in proportion.", "The states at the Fermi level are averaged over about 0.1 eV.", "The formation energy is relative to bcc Ba and fcc Ag."], "caution": "Some of these results are doubtful; see the notes after them.", "structure": {"origin_choice": 2, "cell": {"a": 8.4, "c": 7.662}, "sites": [["Ba", "8m", 0.0713, 0.9287, 0.2439], ["Ag", "2a", 0.25, 0.25, 0]], "relaxed_in": "r²SCAN", "before_relaxation": {"source": "a calculated one, made by putting other elements into a structure from the Materials Project or the Crystallography Open Database and relaxing it with the learned potential PET-OMat", "space_group": "P4/nbm", "origin_choice": 2, "cell": {"a": 8.374, "c": 7.677}, "sites": [["Ba", "8m", 0.0711, 0.9289, 0.2439], ["Ag", "2a", 0.25, 0.25, 0]]}}, "values": {"formation_energy_eV_per_atom": -0.048, "energy_above_hull_meV_per_atom": 58, "cohesive_energy_eV_per_atom": 2.25, "band_gap_eV": 0.0, "states_at_fermi_level_per_eV_per_atom": 1.2, "unenhanced_sommerfeld_coefficient_mJ_per_K2_per_mol_of_atoms": 2.82, "density_g_per_cm3": 4.04, "volume_Å3_per_atom": 54.07, "magnetic_order": "antiferromagnetic", "kind_of_order_is_decided_in_this_method": true, "net_moment_μB_per_formula_unit": 0.0, "dimensions_of_bonding": 3, "is_polar": false, "nearest_neighbours_Å": {"Ba–Ag": 3.61}, "neighbours": {"Ba": "2 Ag at 3.61 Å (111° apart) and 7 Ba at 4.10 to 4.37 Å", "Ag": "8 Ba at 3.61 Å"}, "lowest_mixture_of_other_formulas": [{"formula": "Ba", "share_of_atoms": 0.6}, {"formula": "BaAg", "space_group": "Pnma", "share_of_atoms": 0.4, "formation_energy_eV_per_atom": -0.267, "structure_is_from": "the Materials Project"}], "energy_above_that_mixture_meV_per_atom": 58}, "notes_on_the_results": {"notes": ["Another structure of this formula, one from Alexandria in space group I4/m, lies 43 meV per atom below the crystal. That structure has a formation energy of −0.092 eV per atom and 52.1 Å³ per atom, and is listed with 5 atoms in its primitive cell. On its own mesh of k-points, that structure's gap is zero in r²SCAN.", "Only some starts reach its moments, and DFT often gives such a metal moments that the real one lacks, so this one's may not be real.", "In its magnetic order, a distortion strains the crystal by up to 1.5% and shifts atoms by up to 0.09 Å, which is averaged out in the structure that is given."]}, "run_times": {"relaxation_and_ground_state": ["The learned potential PET-MAD, first guess at the structure, which DFT may not use (10 atoms): 12 s on 4 vCPUs (AMD EPYC).", "r²SCAN single point, 11 runs (10 atoms): from 12 s (54 k-points, light settings) to 3.5 min (54 k-points, spin-polarised, light settings) on 4 vCPUs (Intel Xeon), summing to 17 min.", "r²SCAN single point, 2 runs (spin-polarised, light settings): 40 s (20 atoms, 36 k-points) and 75 s (10 atoms, 54 k-points) on 16 vCPUs (Intel Xeon).", "r²SCAN relaxation, 8 runs (10 atoms): from 13 s (5×5×5 k-mesh, 5 steps) to 2.4 min (5×5×5 k-mesh, spin-polarised, 7 steps) on 16 vCPUs (Intel Xeon), summing to 9.8 min.", "r²SCAN single point with band energies (10 atoms, 180 k-points, bands at 165 k-points, spin-polarised): 1.8 min on 16 vCPUs (Intel Xeon).", "Together these used 4.7 vCPU-hours."]}}